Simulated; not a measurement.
{"formula": "CaLaCuSe3", "space_group": "Cmcm", "property": "effective masses", "method": {"name": "r²SCAN+rVV10 without spin–orbit coupling or phonons, as the bare bands' conductivity masses, averaged over each edge's carriers at 300 K", "program": "The DFT code and BoltzTraP2 26.3.1", "known_error": "In our tests against HSE06 with spin–orbit coupling, r²SCAN's mean masses were 8% off for the electrons of 12 semiconductors and 13% off for the holes of nine, which were mostly too light."}, "notes": ["A carrier's mass is the harmonic mean over directions.", "The distance to the next band is the least at one k-point, among the states within 0.1 eV of the edge.", "Coordinates of k are in the reciprocal axes of the conventional cell.", "The remaining notes are on the crystal's structure and ground state.", "r²SCAN+rVV10 puts Cu's and Ag's filled d levels too high, so such a compound's gap is typically 0.6 to 1.1 eV too narrow, and can close."], "values": {"electron_mass_mₑ": 0.81, "electron_masses_by_direction_mₑ": {"along a": 0.44, "along c": 1.2, "along b": 1.6}, "electron_density_of_states_mass_mₑ": 1.1, "effective_density_of_conduction_states_at_300_K_per_cm3": 2.9e+19, "conduction_bottom_at": "zone-boundary point k = (0, 1, 0)", "distance_to_the_next_conduction_band_eV": 0.2, "hole_mass_mₑ": 1.6, "hole_masses_by_direction_mₑ": {"along a": 1.6, "along b": 1.6, "along c": 1.6}, "hole_density_of_states_mass_mₑ": 2.2, "effective_density_of_valence_states_at_300_K_per_cm3": 8.4e+19, "valence_top_at": "Γ", "distance_to_the_next_valence_band_eV": 0.0}, "structure": {"cell": {"a": 4.082, "b": 13.043, "c": 11.192}, "sites": [["Ca", "4c", 0, 0.2453, 0.25], ["La", "4a", 0, 0, 0], ["Cu", "4c", 0, 0.5266, 0.25], ["Se", "4c", 0, 0.9143, 0.25], ["Se", "8f", 0, 0.3516, 0.5847]], "relaxed_in": "r²SCAN+rVV10", "starting_structure": "a calculated one from the Alexandria database"}, "ground_state": {"method": "r²SCAN+rVV10", "program": "dft", "energy_above_hull_meV_per_atom": 53, "magnetic_order": "none"}, "run_times": {"this_property": ["r²SCAN+rVV10 single point with band energies, 6 runs (12 atoms, 40 k-points): from 15 s (bands at 50 k-points) to 30 s (bands at 320 k-points) on 16 vCPUs (AMD EPYC), summing to 2.0 min.", "BoltzTraP2, band interpolation and Boltzmann transport (12 atoms, 6 bands, 546 irreducible k-points): 18 s on 4 vCPUs (AMD EPYC).", "Together these used 34 vCPU-minutes."]}}